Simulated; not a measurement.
{"formula": "Sn5Sb4Se", "space_group": "I4/mmm", "property": "plasma frequency and Fermi velocity", "method": {"name": "r²SCAN+rVV10", "program": "The DFT code and BoltzTraP2 26.3.1", "known_error": "In our tests on 28 metals, its plasma frequencies missed the measured ones by 13% in the median and were mostly too high, most of all in the magnets Fe and FeSn, at 1.7 and 2.6 times the measured."}, "notes": ["BoltzTraP2 interpolated the bands from 3582 irreducible k-points. The sums over the Fermi surface are at 300 K, without spin–orbit coupling. The plasma frequency is Drude's, unscreened. All electrons are taken to have one mean free path λ, which isn't calculated. Correlations that make electrons heavier are left out."], "values": {"plasma_frequency_eV": 6.73, "rms_fermi_velocity_1e5_m_per_s": 11.3, "resistivity_times_mean_free_path_1e-16_ohm_m2": 13.1, "lowest_plasma_frequency_eV": 6.17, "highest_plasma_frequency_eV": 6.99, "resistivity_times_mean_free_path_along_best_axis_1e-16_ohm_m2": 12.1, "resistivity_times_mean_free_path_along_worst_axis_1e-16_ohm_m2": 15.6}, "structure": {"cell": {"a": 4.294, "c": 30.409}, "sites": [["Sn", "2a", 0, 0, 0], ["Sn", "4e", 0, 0, 0.2007], ["Sn", "4e", 0, 0, 0.4012], ["Sb", "4e", 0, 0, 0.0994], ["Sb", "4e", 0, 0, 0.3007], ["Se", "2b", 0, 0, 0.5]], "relaxed_in": "r²SCAN+rVV10", "starting_structure": "a calculated one from the Alexandria database"}, "ground_state": {"method": "r²SCAN+rVV10", "program": "dft", "energy_above_hull_meV_per_atom": 25, "magnetic_order": "none"}, "notes_on_the_results": {"notes": ["The plasma frequency is 6.99 eV in the ab plane and 6.17 along c, with a root mean square of 6.73. On their own k-mesh, these sums have 0.38 states per eV and atom at the Fermi level.", "The resistivity times λ is 12.1 × 10⁻¹⁶ Ω m² in the ab plane and 15.6 along c, with a harmonic mean of 13.1."]}, "run_times": {"this_property": ["r²SCAN+rVV10 single point with band energies, 12 runs (10 atoms, 243 k-points): from 6 s (bands at 35 k-points) to 61 s (bands at 1,791 k-points) on 16 vCPUs (AMD EPYC), summing to 5.1 min.", "BoltzTraP2, band interpolation and Boltzmann transport, 5 runs (10 atoms, 7 bands): from 8 s (35 irreducible k-points) to 29 s (1,300 irreducible k-points) on 4 vCPUs (AMD EPYC), summing to 91 s.", "BoltzTraP2, band interpolation and Boltzmann transport (10 atoms, 7 bands, 3,582 irreducible k-points): 81 s on 32 vCPUs (AMD EPYC).", "Together these used 2.2 vCPU-hours."]}}